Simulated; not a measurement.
{"film": "amorphous TeO₂", "guest": "La", "charge": "+3", "method": "Plane-wave PAW DFT in our DFT code, at Γ, in fixed periodic cells with one added atom of the guest. Many starts were proposed by a learned potential, and r²SCAN found every structure here, with a cutoff of 330 eV, coarse grids and a held total spin. Energies are single points at those structures, with a free spin and the program's search for lower electronic states, in r²SCAN, r²SCAN+rVV10 and PBEsol at 570 eV, and in HSE06 and DD-PBE0 at 510 eV. (The cutoffs are smooth, and the program's warnings quote their upper ends, 10% higher.) Another method may prefer another site, spin or path than r²SCAN's. DD-PBE0 is PBE0 with 1/ε∞ of exact exchange, here 0.22. A full shell with a wide gap was tested for a magnetic state only in r²SCAN. There is no spin–orbit coupling, and no thermal or zero-point term. A cell's highest filled and lowest empty Kohn–Sham levels are given where they lie at the guest, shifted for its images, which can put them outside the gap.", "cells": "The film is modelled by 6 periodic cells, with no surface, which were chosen from 8 for a low energy and a wide gap. First the learned potential PET-MAD-S 1.6 quenched them from the melt at a median rate of about 50 K/ps, with springs to keep hot anions from pairing. r²SCAN, in an earlier build of our DFT code, then aged each by keeping whichever of over 100 local disturbances lowered it, and r²SCAN+rVV10 relaxed it to zero stress. This record uses 2 of them.", "check_against_measurements": "This film and charge haven't been checked. In the method's main check, which it missed, singly charged ions' barriers in SiO₂ and As₂Se₃ were about a quarter too low. Six looser comparisons were from 56% too low to 31% too high, and four disputed or doubtful measurements were missed by factors of 2 to 9.", "known_errors": "Cells' barriers scatter by a median 21% of their mean. A missed chain leaves a barrier too high, and a missed site too low. Searched twice as hard from another seed, 11 barriers under 2.8 eV moved by a mean of 7% (37% at worst). Higher ones are usually too high: 11 moved by a mean of 12% (39% at worst), mostly downwards. The RPA, at r²SCAN's structures, differed from 113 full shells' barriers by a mean of 4%, and VASP's r²SCAN from 14 barriers by 1%. In cells four times as large, 9 barriers at charge +1 moved by a mean of 1.4%, and 3 other saddles weren't found again. Real films have rarer and deeper traps, and other defects, than a few small cells do.", "film_alone": {"atoms_in_a_cell": {"O": 68, "Te": 34}, "density_g_per_cm3": 5.61, "r²SCAN_permittivity_at_Γ_as_a_median_of_three_cells": {"static": 24.56, "optical": 4.49}, "gap_at_Γ_eV": {"r²SCAN": 3.12, "r²SCAN+rVV10": 3.09, "PBEsol": 2.74, "HSE06": 3.91, "DD-PBE0": 4.42}}, "definitions": "A cell's barrier is the highest top on the lowest chain of hops found that takes the guest from its lowest site to a site at least 10 Å away, and counts from the lowest site. The search, in r²SCAN, pulled the guest from the low sites in many directions, ran elastic bands between some of them, converged the saddles that mattered, and relaxed to both sides of each. The other methods were run only at the first site and r²SCAN's one or two highest tops, so they can miss their own highest. It's that atom's own barrier, with no field and no other defect. The charge is the whole cell's, and the barrier has no correction for its images. The film's strain energy is that of its atoms as they stand, with the guest taken away, over the untouched film. Its lasting change compares the last site with the first, each emptied and relaxed. Two of the film's atoms count as bonded up to 0.33 Å over their covalent radii's sum, unless both are Si, Ge, B or P and they share two or more N, O or C neighbours. A bond is listed as broken or made only if their distance also changes by over 0.5 Å, and a metal's contacts with metals, Si or Ge aren't listed.", "this_charge's_mean_energy_over_the_stablest_at_mid-gap_eV": {"r²SCAN": 0.0, "HSE06": 0.0}, "mean_barrier_eV": {"r²SCAN": 3.56, "r²SCAN+rVV10": 3.57, "PBEsol": 3.2, "HSE06": 3.5, "DD-PBE0": 3.51}, "methods_spread_percent_of_r²SCAN's": 10, "methods_agree_on_the_cells'_order": true, "rates": {"about": "log₁₀ of the rate a second of such a move, from each method's mean barrier, with an assumed prefactor of 10¹³ a second, no field, and the film and the charge unchanged. An error of 0.2 eV is 1.5 powers of ten at 400 °C.", "100 °C": {"r²SCAN": -35.1, "r²SCAN+rVV10": -35.2, "PBEsol": -30.2, "HSE06": -34.3, "DD-PBE0": -34.4, "r²SCAN's_slowest_and_fastest_cells": [-43.3, -26.9]}, "400 °C": {"r²SCAN": -13.7, "r²SCAN+rVV10": -13.7, "PBEsol": -11.0, "HSE06": -13.2, "DD-PBE0": -13.3, "r²SCAN's_slowest_and_fastest_cells": [-18.2, -9.1]}}, "by_cell": {"cell 1": {"search": "3 paths that a learned potential proposed, 358 pulls (145 of them drawing together atoms of the film that had lost a bond) and 6 bands met 168 sites and 24 converged saddles, in 16,248 force calls, of which the last 7,455 gained little or nothing.", "barrier_eV": {"r²SCAN": 2.95, "r²SCAN+rVV10": 2.96, "PBEsol": 2.46, "HSE06": 2.82, "DD-PBE0": 2.81}, "r²SCAN": {"lowest_site": {"film's_bonds_changed": {"broken": {"Te–O": 3}, "made": {"Te–O": 1}}, "neighbours_Å": "O 2.35, O 2.46, O 2.48, O 2.52, O 2.56, O 2.58, O 2.67, O 2.87", "guest's_Bader_charge_e": 2.27, "cell's_moment_μB": 0, "film's_strain_energy_eV": 3.95, "atoms_within_3.6_Å_of_the_guest_xyz": "O -0.48 1.96 -1.20; O 1.93 -0.33 -1.49; O -0.93 -2.18 0.73; O 1.82 1.53 0.85; O -2.54 -0.15 -0.22; O -0.26 -0.16 2.56; O 1.68 -1.51 1.43; O -0.21 -1.73 -2.28; Te 0.42 -1.90 2.76; Te -2.83 -2.10 0.61; Te 2.54 0.81 2.39"}, "highest_top": {"distance_from_the_lowest_site_Å": 8.2, "film's_bonds_changed_since_then": {"broken": {"Te–O": 6}, "made": {"Te–O": 3}}, "neighbours_Å": "O 2.29, O 2.37, O 2.43, O 2.44, O 2.47, O 2.67, Te 3.58", "guest's_Bader_charge_e": 2.22, "cell's_moment_μB": 0, "film's_strain_energy_eV": 6.48, "atoms_within_3.6_Å_of_the_guest_xyz": "O 0.60 0.24 2.20; O 2.18 0.48 -0.78; O -1.33 -1.46 1.42; O 1.28 -2.08 0.02; O -2.19 1.07 -0.42; O 0.46 0.08 -2.63; Te -2.35 -0.88 -2.05; Te -0.70 -0.59 3.25; O 1.60 3.00 0.40; Te 2.30 -0.23 -2.64; Te 0.19 3.05 -1.86"}, "hops": [{"top_eV": 2.57, "neighbours_at_the_top_Å": "O 2.31, O 2.32, O 2.36, O 2.45, O 2.74, O 3.10, O 3.12, Te 3.14, O 3.31", "next_site_eV": 1.35, "neighbours_there_Å": "O 2.35, O 2.41, O 2.52, O 2.52, O 2.62, O 2.63, O 2.81, O 2.87", "guest_moves_Å": 5.1, "film's_largest_move_Å": 1.5, "lesser_sites_passed": 3}, {"top_eV": 2.75, "top_is": "the highest point of a pull or a band, as no saddle converged", "neighbours_at_the_top_Å": "O 2.37, O 2.41, O 2.50, O 2.52, O 2.62, O 2.66, O 2.79, O 2.82", "next_site_eV": 1.36, "neighbours_there_Å": "O 2.35, O 2.44, O 2.56, O 2.56, O 2.57, O 2.64, O 2.66, O 2.85", "guest_moves_Å": 0.1, "film's_largest_move_Å": 0.7}, {"top_eV": 2.9, "neighbours_at_the_top_Å": "O 2.19, O 2.49, O 2.50, O 2.58, O 2.61, O 2.70, O 2.73, Te 3.20", "next_site_eV": 2.45, "neighbours_there_Å": "O 2.39, O 2.44, O 2.44, O 2.46, O 2.48, O 2.50, O 2.58", "guest_moves_Å": 2.7, "film's_largest_move_Å": 1.2, "lesser_sites_passed": 1}, {"top_eV": 2.95, "neighbours_at_the_top_Å": "O 2.29, O 2.37, O 2.43, O 2.44, O 2.47, O 2.67, Te 3.58", "next_site_eV": 2.11, "neighbours_there_Å": "O 2.32, O 2.39, O 2.43, O 2.62, O 2.63, O 2.71, O 2.78, O 3.24", "guest_moves_Å": 2.3, "film's_largest_move_Å": 1.6, "lesser_sites_passed": 2}], "film's_bonds_changed_at_the_end": {"broken": {"Te–O": 4}, "made": {"Te–O": 3}}, "lasting_change_in_the_film_eV": -0.01}}, "cell 2": {"search": "6 paths that a learned potential proposed, 188 pulls (69 of them drawing together atoms of the film that had lost a bond) and 3 bands met 155 sites and 26 converged saddles, in 13,529 force calls, of which the last 7,695 gained little or nothing.", "barrier_eV": {"r²SCAN": 4.16, "r²SCAN+rVV10": 4.18, "PBEsol": 3.94, "HSE06": 4.19, "DD-PBE0": 4.2}, "r²SCAN": {"lowest_site": {"film's_bonds_changed": {"broken": {"Te–O": 9}, "made": {"Te–O": 6}}, "neighbours_Å": "O 2.29, O 2.37, O 2.43, O 2.45, O 2.60, O 2.65, O 2.78", "guest's_Bader_charge_e": 2.28, "cell's_moment_μB": 0, "film's_strain_energy_eV": 3.91, "atoms_within_3.6_Å_of_the_guest_xyz": "O -1.09 1.34 -1.52; O -1.11 -2.00 -0.61; O 2.08 0.57 1.12; O -2.12 0.47 1.13; O 1.56 -0.61 -1.98; O -0.11 0.12 2.64; O 1.21 -1.86 1.67; Te 1.79 -0.02 2.85; O -0.20 2.94 2.02"}, "highest_top": {"distance_from_the_lowest_site_Å": 7.6, "film's_bonds_changed_since_then": {"broken": {"Te–O": 10}, "made": {"Te–O": 10, "Te–Te": 1}}, "neighbours_Å": "O 2.29, O 2.30, O 2.35, O 2.41, O 2.75, O 2.76", "guest's_Bader_charge_e": 2.16, "cell's_moment_μB": 0, "film's_strain_energy_eV": 6.01, "atoms_within_3.6_Å_of_the_guest_xyz": "O -0.16 -1.85 -1.34; O 2.19 -0.65 -0.31; O -1.47 0.68 -1.70; O 1.52 1.86 -0.04; O 0.84 -1.78 1.91; O -1.26 1.67 1.80; Te 3.17 0.91 -0.23; Te -0.65 -3.04 1.52; Te 0.02 3.51 -0.38; Te -2.60 0.49 2.43"}, "hops": [{"top_eV": 0.38, "neighbours_at_the_top_Å": "O 2.33, O 2.38, O 2.44, O 2.44, O 2.62, O 2.65, O 3.01, O 3.01", "next_site_eV": 0.08, "neighbours_there_Å": "O 2.35, O 2.43, O 2.45, O 2.46, O 2.48, O 2.66, O 2.68, O 3.19", "guest_moves_Å": 0.3, "film's_largest_move_Å": 1.1}, {"top_eV": 0.79, "neighbours_at_the_top_Å": "O 2.34, O 2.38, O 2.40, O 2.45, O 2.56, O 2.70, O 2.78, O 3.04", "next_site_eV": 0.46, "neighbours_there_Å": "O 2.35, O 2.38, O 2.41, O 2.53, O 2.54, O 2.63, O 2.99, O 3.13, O 3.27", "guest_moves_Å": 0.7, "film's_largest_move_Å": 1.5}, {"top_eV": 3.96, "neighbours_at_the_top_Å": "O 2.21, O 2.36, O 2.41, O 2.51, O 2.53, O 2.56, O 2.61", "next_site_eV": 3.31, "neighbours_there_Å": "O 2.23, O 2.32, O 2.41, O 2.48, O 2.54, O 2.55, O 2.69", "guest_moves_Å": 4.0, "film's_largest_move_Å": 3.8, "lesser_sites_passed": 6}, {"top_eV": 3.81, "neighbours_at_the_top_Å": "O 2.25, O 2.27, O 2.41, O 2.45, O 2.50, O 2.60, O 2.60", "next_site_eV": 1.31, "neighbours_there_Å": "O 2.33, O 2.33, O 2.38, O 2.48, O 2.53, O 2.60", "guest_moves_Å": 2.2, "film's_largest_move_Å": 2.2, "lesser_sites_passed": 2}, {"top_eV": 4.16, "neighbours_at_the_top_Å": "O 2.29, O 2.30, O 2.35, O 2.41, O 2.75, O 2.76", "next_site_eV": 1.61, "neighbours_there_Å": "O 2.41, O 2.44, O 2.45, O 2.47, O 2.55, O 2.59, O 2.60, O 2.68, O 2.74", "guest_moves_Å": 5.4, "film's_largest_move_Å": 3.1, "lesser_sites_passed": 9}, {"top_eV": 3.59, "neighbours_at_the_top_Å": "O 2.28, O 2.31, O 2.35, O 2.42, O 2.46, O 2.51", "next_site_eV": 2.7, "neighbours_there_Å": "O 2.27, O 2.41, O 2.46, O 2.51, O 2.54, O 2.71, O 2.82, O 3.03", "guest_moves_Å": 2.6, "film's_largest_move_Å": 3.2, "lesser_sites_passed": 3}], "film's_bonds_changed_at_the_end": {"broken": {"Te–O": 10}, "made": {"Te–O": 7}}, "lasting_change_in_the_film_eV": -1.47}}}, "run_times": ["further relaxations at one charge, in r²SCAN at the searches' cutoff, in our DFT code, 2 runs (103 atoms): 72 to 86 s each on one H100.", "a stretch of the search for hops, in r²SCAN at the searches' cutoff, in our DFT code, 4 runs (103 atoms): 365 to 1,217 s each on one H100.", "searches for saddles and their ends with a learned potential, and not DFT, 4 runs (103 atoms): 926 to 1,038 s each on one shared H100.", "saddles from proposed paths, in r²SCAN at the searches' cutoff, in our DFT code, 2 runs (103 atoms): 122 to 222 s each on one H100.", "single points in r²SCAN, with the search for lower states, in our DFT code, 8 runs (102 to 103 atoms): 160 to 615 s each on 8 vCPUs (AMD EPYC 9755).", "single points in r²SCAN, then r²SCAN+rVV10, then PBEsol, with the search for lower states, in our DFT code, 5 runs (103 atoms): 90 to 146 s each on 8 vCPUs (AMD EPYC 9755).", "single points in HSE06, then DD-PBE0, with the search for lower states, in our DFT code, 5 runs (103 atoms): 15 to 20 s each on one H100.", "relaxations of the film with the guest taken out, in r²SCAN at the searches' cutoff, in our DFT code, 2 runs (102 atoms): 864 to 873 s each on 4 vCPUs (AMD EPYC 9755)."]}